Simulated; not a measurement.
{"formula": "CaY2Te4", "space_group": "Imma", "property": "relaxed structure and formation energy", "method": {"name": "r²SCAN+rVV10", "program": "dft"}, "notes": ["A learned potential took the relaxation's first steps, and DFT finished it. No distortion of lower symmetry was looked for, except any that an order of spins or orbitals brings, so the crystal may be unstable against one.", "The values with spin–orbit coupling rest on a further run, with no atom moved. All the others leave it out.", "The hull is built from a list of measured and predicted phases of these elements, in the same method. Most of those were relaxed by a learned potential and then loosely by DFT, which in a few left the potential's cell as it was.", "In our tests the cohesive energies of 22 transition metals missed by 0.4 eV per atom on average, and a compound carries its elements' errors in proportion.", "A label such as Y1 counts that element's sites, in the structure's order.", "The formation energy is relative to fcc Ca, hcp Y (ferromagnetic in r²SCAN+rVV10, unlike the real metal; the moments lower that metal by about 40 meV per Y atom) and trigonal Te.", "Without spin–orbit coupling, a narrow gap in r²SCAN+rVV10 of a compound of Sb, Te, Hg or Tl can be too wide as well as too narrow.", "With spin–orbit coupling a gap in r²SCAN+rVV10 is usually too narrow, so it needn't be nearer the real one than the gap without."], "values": {"formation_energy_eV_per_atom": -1.74, "energy_above_hull_meV_per_atom": 14, "cohesive_energy_eV_per_atom": 4.73, "band_gap_eV": 0.85, "gap_is_direct": true, "least_direct_gap_eV": 0.85, "density_g_per_cm3": 5.07, "volume_Å3_per_atom": 34.1, "magnetic_order": "none", "formation_energy_with_spin_orbit_eV_per_atom": -1.731, "band_gap_with_spin_orbit_eV": 0.58, "least_direct_gap_with_spin_orbit_eV": 0.58, "dimensions_of_bonding": 3, "is_polar": false, "nearest_neighbours_Å": {"Y–Te": 3.03, "Ca–Te": 3.1}, "neighbours": {"Ca": "6 Te (2 at 3.10 and 4 at 3.16 Å) [CaTe₆ octahedron]", "Y1": "6 Te (2 at 3.03 and 4 at 3.09 Å) [YTe₆ octahedron]", "Y2": "6 Te (4 at 3.09 and 2 at 3.11 Å) [YTe₆ octahedron]", "Te1": "3 Y (1 at 3.03 and 2 at 3.09 Å) and 1 Ca at 3.10 Å", "Te2": "3 Y (2 at 3.09 and 1 at 3.11 Å) and 2 Ca at 3.16 Å"}, "lowest_mixture_of_other_formulas": [{"formula": "Y2Te3", "space_group": "Fddd", "share_of_atoms": 0.714, "formation_energy_eV_per_atom": -1.685, "structure_is_from": "the Materials Project"}, {"formula": "CaTe", "space_group": "Fm-3m", "share_of_atoms": 0.286, "formation_energy_eV_per_atom": -1.927, "structure_is_from": "the Materials Project"}], "energy_above_that_mixture_meV_per_atom": 14}, "structure": {"cell": {"a": 8.799, "b": 8.852, "c": 12.258}, "sites": [["Ca", "4a", 0, 0, 0], ["Y", "4b", 0, 0, 0.5], ["Y", "4c", 0.25, 0.25, 0.25], ["Te", "8h", 0, 0.0053, 0.2528], ["Te", "8i", 0.2445, 0.25, 0.5039]], "relaxed_in": "r²SCAN+rVV10", "before_relaxation": {"source": "a calculated one from the Alexandria database", "space_group": "Imma", "cell": {"a": 8.852, "b": 8.964, "c": 12.338}, "sites": [["Ca", "4a", 0, 0, 0], ["Y", "4b", 0, 0, 0.5], ["Y", "4c", 0.25, 0.25, 0.25], ["Te", "8h", 0, 0.0075, 0.2531], ["Te", "8i", 0.2437, 0.25, 0.5037]]}}, "notes_on_the_results": {"notes": ["Through its 6 Te, Ca shares edges with 2 Ca and 6 Y, and corners with 6 Y. Through its 6 Te, Y1 shares edges with 2 Ca and 6 Y, and corners with 6 Ca. Through its 6 Te, Y2 shares edges with 4 Ca and 6 Y.", "Another structure of this formula, one from the Materials Project in space group P2/m, lies 1 meV per atom below the crystal, which counts as a tie, and has nearly the same volume.", "No moments survive from a start with parallel spins.", "The band gap is direct, at Γ."], "on_the_method": {"known_error": "On compounds with a large volume per atom in our tests, it missed measured formation enthalpies by 0.06 eV per atom and volumes by 1.7% on average. Its competing phases and elements may have used any of our builds. Put on one zero, their energies agreed within 0.13 meV per atom in nine of ten, but about one magnetic run in fifty ended in another state."}}, "run_times": {"relaxation_and_ground_state": ["The learned potential PET-MAD, first guess at the structure, which DFT may not use (14 atoms): 12 s on 4 vCPUs (AMD EPYC).", "r²SCAN+rVV10 single point, 3 runs (14 atoms): from 12 s (3×3×3 k-mesh) to 25 s (3×3×3 k-mesh, spin-polarised) on 4 vCPUs (AMD EPYC), summing to 59 s.", "r²SCAN+rVV10 single point (14 atoms, 128 k-points): 11 s on 16 vCPUs (AMD EPYC).", "r²SCAN+rVV10 relaxation (14 atoms, 48 k-points, 5 steps): 12 s on 16 vCPUs (AMD EPYC).", "r²SCAN+rVV10 single point with band energies (14 atoms, 48 k-points, bands at 51 k-points): 14 s on 16 vCPUs (AMD EPYC).", "r²SCAN+rVV10 single point with band energies (14 atoms, 48 k-points, bands at 4 k-points): 20 s on 4 vCPUs (AMD EPYC).", "r²SCAN+rVV10+SOC single point with band energies, 2 runs (14 atoms, 3×3×3 k-mesh): 18 s (with a search for the band edges over many further k-points) and 19 s (bands at 10 k-points) on 16 vCPUs (AMD EPYC).", "Together these used 26 vCPU-minutes."]}}